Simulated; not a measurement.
{"formula": "Tl2AgBiCl6", "space_group": "P2_1/c", "property": "relaxed structure and formation energy", "method": {"name": "r²SCAN+rVV10", "program": "dft"}, "notes": ["A learned potential took the relaxation's first steps, and DFT finished it. No distortion of lower symmetry was looked for, except any that an order of spins or orbitals brings, so the crystal may be unstable against one.", "The values with spin–orbit coupling rest on a further run, with no atom moved. All the others leave it out. In our tests on four compounds of Pb, formation energies lay 0.12 eV per atom below measured enthalpies on average without the coupling, and 0.03 below with it.", "The hull is built from a list of measured and predicted phases of these elements, in the same method. Most of those were relaxed by a learned potential and then loosely by DFT, which in a few left the potential's cell as it was.", "In our tests the cohesive energies of 22 transition metals missed by 0.4 eV per atom on average, and a compound carries its elements' errors in proportion.", "Without spin–orbit coupling, which lowers free atoms of Tl, Pb, Bi and Po, the cohesive energy is too high.", "A label such as Cl1 counts that element's sites, in the structure's order.", "The formation energy is relative to hcp Tl, fcc Ag, rhombohedral Bi and Cl₂ molecules.", "Our list of phases has no other structure of this formula, so none was compared.", "r²SCAN+rVV10 puts Cu's and Ag's filled d levels too high, so such a compound's gap is typically 1 to 2 eV too narrow, and can close.", "With spin–orbit coupling a gap in r²SCAN+rVV10 is usually too narrow, so it needn't be nearer the real one than the gap without."], "structure": {"cell": {"a": 7.018, "b": 7.658, "c": 12.489, "beta": 123.05}, "sites": [["Tl", "4e", 0.2174, 0.0829, 0.7502], ["Ag", "2a", 0, 0, 0], ["Bi", "2d", 0.5, 0, 0.5], ["Cl", "4e", 0.137, 0.1893, 0.4566], ["Cl", "4e", 0.2766, 0.693, 0.4593], ["Cl", "4e", 0.3403, 0.0138, 0.2477]], "relaxed_in": "r²SCAN+rVV10", "before_relaxation": {"source": "a calculated one from the Alexandria database", "space_group": "P2_1/c", "cell": {"a": 7.365, "b": 7.745, "c": 12.831, "beta": 124.47}, "sites": [["Tl", "4e", 0.2275, 0.0711, 0.7497], ["Ag", "2a", 0, 0, 0], ["Bi", "2d", 0.5, 0, 0.5], ["Cl", "4e", 0.153, 0.1975, 0.4539], ["Cl", "4e", 0.2612, 0.7043, 0.4556], ["Cl", "4e", 0.341, 0.0208, 0.2489]]}}, "values": {"formation_energy_eV_per_atom": -1.139, "energy_above_hull_meV_per_atom": 16, "cohesive_energy_eV_per_atom": 2.97, "band_gap_eV": 2.47, "gap_is_direct": false, "least_direct_gap_eV": 3.12, "density_g_per_cm3": 5.54, "volume_Å3_per_atom": 28.13, "magnetic_order": "none", "formation_energy_with_spin_orbit_eV_per_atom": -1.059, "band_gap_with_spin_orbit_eV": 1.88, "least_direct_gap_with_spin_orbit_eV": 1.98, "dimensions_of_bonding": 3, "is_polar": false, "nearest_neighbours_Å": {"Ag–Cl": 2.69, "Bi–Cl": 2.71, "Tl–Cl": 3.18}, "neighbours": {"Tl": "8 Cl at 3.18 to 3.53 Å [1 more Cl at 4.00 Å]", "Ag": "6 Cl (2 at 2.69, 2 at 2.70 and 2 at 2.73 Å) [AgCl₆ octahedron, angles 86 to 94°]", "Bi": "6 Cl (2 at 2.71 and 4 at 2.72 Å) [BiCl₆ octahedron]", "Cl1": "1 Bi at 2.72 Å, 1 Ag at 2.73 Å (Bi–Cl–Ag 145°) and 3 Tl (1 at 3.19, 1 at 3.40 and 1 at 3.49 Å)", "Cl2": "1 Ag at 2.70 Å, 1 Bi at 2.72 Å (Ag–Cl–Bi 147°) and 3 Tl (1 at 3.20, 1 at 3.45 and 1 at 3.53 Å)", "Cl3": "1 Ag at 2.69 Å, 1 Bi at 2.71 Å (Ag–Cl–Bi 152°) and 2 Tl at 3.18 and 3.21 Å"}, "lowest_mixture_of_other_formulas": [{"formula": "Tl2BiCl5", "space_group": "Pnma", "share_of_atoms": 0.8, "formation_energy_eV_per_atom": -1.276, "structure_is_from": "Alexandria"}, {"formula": "AgCl", "space_group": "Fm-3m", "share_of_atoms": 0.2, "formation_energy_eV_per_atom": -0.673, "structure_is_from": "the Materials Project"}], "energy_above_that_mixture_meV_per_atom": 16}, "notes_on_the_results": {"notes": ["Through its 8 Cl, Tl shares faces with 1 Ag and 1 Bi, edges with 4 Tl, 2 Ag and 2 Bi, and corners with 6 Tl, 1 Ag and 1 Bi. Through its 6 Cl, Ag shares faces with 2 Tl, edges with 4 Tl, and corners with 2 Tl and 6 Bi. Through its 6 Cl, Bi shares faces with 2 Tl, edges with 4 Tl, and corners with 2 Tl and 6 Ag.", "No moments survive from a start with parallel spins.", "The band gap is indirect, from Γ to the zone-boundary point k = (0.5, 0, 0). The least direct gap lies at a point near k = (0.26, 0, −0.44). Here k is in the reciprocal axes of the conventional cell."], "on_the_method": {"known_error": "On compounds with a large volume per atom in our tests, it missed measured formation enthalpies by 0.06 eV per atom and volumes by 1.7% on average. Its competing phases and elements may have used any of our builds. Put on one zero, their energies agreed within 0.13 meV per atom in nine of ten, but about one magnetic run in fifty ended in another state."}}, "run_times": {"relaxation_and_ground_state": ["The learned potential PET-MAD, first guess at the structure, which DFT may not use (20 atoms): 11 s on 4 vCPUs (AMD EPYC).", "r²SCAN+rVV10 single point (20 atoms, 24 k-points, spin-polarised): 10 s on 16 vCPUs (Intel Xeon).", "r²SCAN+rVV10 single point (20 atoms, 12 k-points): 16 s on 4 vCPUs (Intel Xeon).", "r²SCAN+rVV10 relaxation, 2 runs (20 atoms): 13 s (72 k-points, 2 steps) and 23 s (24 k-points, 6 steps) on 16 vCPUs.", "r²SCAN+rVV10 single point with band energies, 4 runs (20 atoms, 24 k-points): from 9 s (bands at 15 k-points) to 27 s (bands at 51 k-points) on 16 vCPUs, summing to 76 s.", "r²SCAN+rVV10+SOC single point with band energies, 2 runs (20 atoms, 12 k-points): 27 s (bands at 13 k-points) and 39 s (with a search for the band edges over many further k-points) on 16 vCPUs (Intel Xeon).", "Together these used 52 vCPU-minutes."]}}